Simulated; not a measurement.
{"formula": "La2S3", "space_group": "R-3c", "property": "relaxed structure and formation energy", "method": {"name": "r²SCAN+rVV10", "program": "dft"}, "notes": ["A learned potential took the relaxation's first steps, and DFT finished it. No distortion of lower symmetry was looked for, except any that an order of spins or orbitals brings, so the crystal may be unstable against one.", "The hull is built from a list of measured and predicted phases of these elements, in the same method. Most of those were relaxed by a learned potential and then loosely by DFT, which in a few left the potential's cell as it was.", "The formation energy is relative to double hcp La and orthorhombic S₈.", "The gap in r²SCAN+rVV10 is typically 20 to 30% too narrow, by our tests."], "values": {"formation_energy_eV_per_atom": -2.435, "energy_above_hull_meV_per_atom": 104, "cohesive_energy_eV_per_atom": 5.97, "band_gap_eV": 3.04, "gap_is_direct": false, "least_direct_gap_eV": 3.1, "density_g_per_cm3": 4.23, "volume_Å3_per_atom": 29.39, "magnetic_order": "none", "dimensions_of_bonding": 3, "is_polar": false, "nearest_neighbours_Å": {"La–S": 2.85}, "neighbours": {"La": "6 S (3 at 2.85 and 3 at 2.94 Å) [LaS₆ octahedron, angles 78 to 105°]", "S": "4 La (2 at 2.85 and 2 at 2.94 Å)"}, "lowest_mixture_of_other_formulas": [{"formula": "La15S22", "space_group": "C2/m", "share_of_atoms": 0.911, "formation_energy_eV_per_atom": -2.482, "structure_is_by_analogy": true}, {"formula": "La10S19", "space_group": "P4_2/n", "share_of_atoms": 0.089, "formation_energy_eV_per_atom": -2.245, "structure_is_from": "the Materials Project"}], "energy_above_that_mixture_meV_per_atom": 26}, "measured": ["Measured on La2S3 (phase not stated): band gap 2.8 eV.", "Measured on La2S3 (phase not stated): cohesive energy 6.04 eV per atom (heats of formation).", "Measured on La2S3 (phase not stated): cohesive energy 683.6 kcal/mol.", "Measured on La2S3 (cubic, I-43d): density 4.99 g/cm³.", "Measured on La2S3 (γ, I-43d): density 4.98 g/cm³.", "Measured on La2S3 (phase not stated): density 4.91 g/cm³ (284 K).", "Measured on La2S3 (phase not stated): formation enthalpy -1222.3 kJ/mol (298 K).", "Measured on La2S3 (phase not stated): formation enthalpy -289 kcal/mol (298 K).", "Measured on La2S3 (phase not stated): formation enthalpy -1284 kJ/mol, or -2.662 eV/atom (298 K).", "Measured on La2S3 (γ, Th3P4-defect structure, I-43d): optical gap 2.9 eV.", "Measured on La2S3 (γ, Th3P4-defect structure, I-43d): optical gap 2.8 eV.", "Measured on La2S3 (Pnma): volume 25.78 Å³/atom (diffraction)."], "structure": {"cell": {"a": 7.348, "c": 18.857}, "sites": [["La", "12c", 0, 0, 0.1435], ["S", "18e", 0.2915, 0, 0.25]], "relaxed_in": "r²SCAN+rVV10", "before_relaxation": {"source": "a calculated one from the Alexandria database", "space_group": "R-3c", "cell": {"a": 7.361, "c": 19.016}, "sites": [["La", "12c", 0, 0, 0.1444], ["S", "18e", 0.2913, 0, 0.25]]}}, "notes_on_the_results": {"notes": ["Through its 6 S, La shares a face with 1 La, edges with 3 La, and corners with 9 La (La–S–La 115 to 132°).", "The crystal lies 104 meV per atom above another structure of this formula, a measured one (COD 1527122) in space group Pnma. That structure has a formation energy of −2.538 eV per atom and 25.0 Å³ per atom, and is listed with 20 atoms in its primitive cell. On its own mesh of k-points, that structure's gap is 1.3 eV in r²SCAN+rVV10.", "No moments survive from a start with parallel spins.", "The band gap is indirect, from a point near k = (0.33, 0, 0.33) to a point near k = (0.29, 0.29, 0). At their nearest, the two edges' k-points lie 0.30 Å⁻¹ apart. The least direct gap lies at a point near k = (0.29, 0.29, 0). Here k is in the reciprocal axes of the conventional cell."], "on_the_method": {"known_error": "On compounds with a large volume per atom in our tests, it missed measured formation enthalpies by 0.06 eV per atom and volumes by 1.7% on average. Its competing phases and elements may have used any of our builds. Put on one zero, their energies agreed within 0.13 meV per atom in nine of ten, but about one magnetic run in fifty ended in another state."}}, "run_times": {"relaxation_and_ground_state": ["The learned potential PET-MAD, first guess at the structure, which DFT may not use (10 atoms): 11 s on 4 vCPUs (AMD EPYC).", "r²SCAN+rVV10 single point, 2 runs (10 atoms): 11 s (3×3×3 k-mesh, spin-polarised) and 11 s (5×5×5 k-mesh) on 4 vCPUs (Intel Xeon).", "r²SCAN+rVV10 relaxation (10 atoms, 3×3×3 k-mesh, 5 steps): 12 s on 4 vCPUs (Intel Xeon).", "r²SCAN+rVV10 single point with band energies, 4 runs (10 atoms, 3×3×3 k-mesh): from 12 s (bands at 19 k-points) to 16 s (bands at 32 k-points) on 4 vCPUs (Intel Xeon), summing to 57 s.", "Together these used 6.8 vCPU-minutes."]}}